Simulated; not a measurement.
{"formula": "Ag2HgGeTe2S2", "space_group": "C2", "property": "Seebeck coefficient against doping and temperature", "of": {"carriers": "electrons"}, "method": {"name": "Boltzmann equation at a constant relaxation time, on HSE06's bands with spin–orbit coupling, as our own script fitted them to its levels and r²SCAN's", "program": "The DFT code and BoltzTraP2 26.3.1", "known_error": "In our tests on 16 doped crystals with gaps under 1 eV in r²SCAN, it missed 66 measured coefficients by 20 μV/K in the median, and nine in ten by under 70."}, "notes": ["BoltzTraP2 interpolated the bands from 364 k-points that symmetry leaves distinct, and misses further points near the edges by about 1 meV.", "Each mass is that of one parabolic band with as many electrons and the same conductivity or Seebeck coefficient. Those are of the electrons alone, and count the undoped crystal's own among them.", "The values without an axis are for grains of all orientations side by side. In so low a symmetry the axes are the conductivity's principal ones, which are found anew at each doping and temperature.", "While one sign of carrier conducts, the coefficient depends on how the relaxation time changes with energy, and not on its length. The second set of values has scattering in proportion to the density of states, which in doped crystals missed measurements by more, nearly always falling short, and sometimes had the wrong sign.", "Doping only moves the Fermi level in the static crystal's bands, which is crude at 10²¹ per cm³. Phonon drag and polarons are left out, and whether the crystal can be so doped or so heated isn't calculated.", "The remaining notes are on the crystal's structure and ground state.", "r²SCAN+rVV10 puts Cu's and Ag's filled d levels too high, so such a compound's gap is typically 0.6 to 1.1 eV too narrow, and can close.", "With spin–orbit coupling a gap in r²SCAN+rVV10 is usually too narrow, so it needn't be nearer the real one than the gap without."], "caution": "Some of these results are doubtful; see the notes after them.", "structure": {"cell": {"a": 13.286, "b": 5.929, "c": 5.912, "beta": 114.69}, "sites": [["Ag", "4c", 0.245, 0, 0.3191], ["Hg", "2a", 0, 0.4226, 0], ["Ge", "2b", 0, 0.9197, 0.5], ["Te", "4c", 0.139, 0.1829, 0.8427], ["S", "4c", 0.1063, 0.7268, 0.3582]], "relaxed_in": "r²SCAN+rVV10", "starting_structure": "a calculated one from the Open Quantum Materials Database"}, "values": {"net_doping_per_cm3": [1e+18, 1e+19, 1e+20, 1e+21], "seebeck_coefficient_microvolt_per_K": {"300 K": [-229, -82, -42, null], "600 K": [-324, -150, -83, null], "900 K": [-377, -216, -123, null]}, "seebeck_coefficient_with_scattering_by_density_of_states_microvolt_per_K": {"300 K": [-178, -43, 35, null], "600 K": [-261, -90, 21, null], "900 K": [-310, -131, 2, null]}, "seebeck_coefficient_by_axis_microvolt_per_K": {"best conducting": {"300 K": [-227, -81, -43, null], "600 K": [-322, -150, -85, null], "900 K": [-375, -216, -126, null]}, "second": {"300 K": [-229, -80, -44, null], "600 K": [-321, -147, -88, null], "900 K": [-372, -210, -131, null]}, "third": {"300 K": [-233, -85, -38, null], "600 K": [-329, -155, -74, null], "900 K": [-387, -222, -111, null]}}, "conductivity_over_relaxation_time_1e18_per_ohm_m_s": {"300 K": [0.21, 1.8, 12, null], "600 K": [0.18, 1.7, 11, null], "900 K": [0.17, 1.5, 11, null]}, "conductivity_over_relaxation_time_by_axis_1e18_per_ohm_m_s": {"best conducting": {"300 K": [0.23, 2.0, 13, null], "600 K": [0.2, 1.8, 12, null], "900 K": [0.19, 1.6, 12, null]}, "second": {"300 K": [0.22, 1.9, 12, null], "600 K": [0.19, 1.7, 12, null], "900 K": [0.18, 1.5, 11, null]}, "third": {"300 K": [0.17, 1.6, 10, null], "600 K": [0.16, 1.5, 10, null], "900 K": [0.15, 1.4, 9.5, null]}}, "undoped_seebeck_coefficient_microvolt_per_K": {"600 K": -423, "900 K": -300}, "undoped_seebeck_coefficient_with_scattering_by_density_of_states_microvolt_per_K": {"600 K": -634, "900 K": -420}, "undoped_seebeck_coefficient_by_axis_microvolt_per_K": {"best conducting": {"600 K": -388, "900 K": -277}, "second": {"600 K": -404, "900 K": -294}, "third": {"600 K": -496, "900 K": -335}}, "undoped_conductivity_over_relaxation_time_1e18_per_ohm_m_s": {"600 K": 0.0021, "900 K": 0.049}, "undoped_conductivity_over_relaxation_time_by_axis_1e18_per_ohm_m_s": {"best conducting": {"600 K": 0.0024, "900 K": 0.055}, "second": {"600 K": 0.0022, "900 K": 0.05}, "third": {"600 K": 0.0017, "900 K": 0.043}}, "undoped_carriers_of_each_sign_per_cm3": {"600 K": 9300000000000000.0, "900 K": 2.5e+17}, "fermi_level_above_the_conduction_band_bottom_eV": {"300 K": [0.0, 0.12, 0.41, null], "600 K": [-0.06, 0.09, 0.39, null], "900 K": [-0.15, 0.05, 0.35, null]}, "conductivity_mass_in_electron_masses": {"300 K": [0.14, 0.16, 0.24, null], "600 K": [0.15, 0.17, 0.25, null], "900 K": [0.17, 0.19, 0.26, null]}, "seebeck_mass_in_electron_masses": {"300 K": [0.12, 0.13, 0.3, null], "600 K": [0.13, 0.14, 0.31, null], "900 K": [0.16, 0.17, 0.34, null]}, "highest_power_factor_over_relaxation_time_1e10_W_per_m_K2_s": {"300 K": 3.7, "600 K": 13, "900 K": 25}, "doping_at_that_power_factor_per_cm3": {"300 K": 2e+20, "600 K": 2e+20, "900 K": 3e+20}, "seebeck_coefficient_at_that_power_factor_microvolt_per_K": {"300 K": -44, "600 K": -78, "900 K": -104}, "with_a_coefficient_of_at_least_100_microvolt_per_K": {"highest_power_factor_over_relaxation_time_1e10_W_per_m_K2_s": {"300 K": 1.3, "600 K": 4.0}, "doping_at_that_power_factor_per_cm3": {"300 K": 4e+18, "600 K": 3e+19}, "seebeck_coefficient_at_that_power_factor_microvolt_per_K": {"300 K": -133, "600 K": -101}}, "gap_of_these_bands_eV": 0.75}, "ground_state": {"method": "r²SCAN+rVV10", "program": "dft", "energy_above_hull_meV_per_atom": 47, "magnetic_order": "none"}, "notes_on_the_results": {"notes": ["The bands are r²SCAN's, corrected by a fit to HSE06's own levels at 40 k-points. Near the edges the fit misses a point that is left out of it by about 8 meV, on average.", "The bands have a gap of 0.75 eV, against a gap of 0.32 eV in r²SCAN with spin–orbit coupling. HSE06 was made self-consistent on a thin k-mesh, which can widen a narrow gap by about 0.05 eV.", "Within 0.3 eV of their bottom, the conduction bands have minima at Γ (one valley).", "The undoped crystal's own electrons and holes change the coefficient by 10 μV/K or more up to 10¹⁸ per cm³ at 900 K, and the second set's often at heavier doping and lower temperature too. Those values hang on the gap, and on giving electrons and holes the same relaxation time.", "The undoped values hang on the gap, and the coefficient above all on the assumption that electrons and holes have the same relaxation time. At 600 K they hold only for a perfect crystal, since a real one's defects can outnumber so few carriers. At 300 K the gap is too wide for the sums to give them.", "A null Seebeck coefficient at one doping is where the Fermi level would lie over 0.5 eV beyond the gap, which wasn't calculated.", "The highest power factor is sought among the dopings of 10¹⁷ to 10²¹ per cm³ that give the coefficient the carriers' own sign, and leave the Fermi level within 0.5 eV of the gap. At 300, 600 and 900 K it is still rising at one of those limits. At 300 and 600 K its coefficient is under 100 μV/K in size, so the carriers' own conduction of heat would leave a poor thermoelectric."]}, "run_times": {"this_property": ["r²SCAN single point, 2 runs (8 atoms): 6 s (48 k-points) and 11 s (200 k-points) on 4 vCPUs.", "r²SCAN single point with band energies, 3 runs (8 atoms, 120 k-points): from 11 s (bands at 10 k-points) to 35 s (bands at 179 k-points) on 4 vCPUs (Intel Xeon), summing to 69 s.", "r²SCAN+SOC single point with band energies, 8 runs (8 atoms, 96 k-points): from 16 s (bands at 12 k-points) to 36 s (bands at 93 k-points) on 16 vCPUs (AMD EPYC), summing to 3.8 min.", "Gaussian-process model of a hybrid's correction to the bands, 3 runs: 2 to 3 s each on 4 vCPUs (AMD EPYC), summing to 7 s.", "HSE06+SOC single point with band energies, 2 runs (8 atoms, 16 k-points, light settings): 2.4 min (bands at 18 k-points) and 2.5 min (bands at 15 k-points) on 16 vCPUs (AMD EPYC).", "BoltzTraP2, band interpolation and Boltzmann transport (8 atoms, 10 bands, 364 irreducible k-points): 20 s on 4 vCPUs (AMD EPYC).", "BoltzTraP2, band interpolation and search for valleys (8 atoms, 10 bands, 364 irreducible k-points): 15 s on 4 vCPUs (AMD EPYC).", "Together these used 2.5 vCPU-hours."]}}